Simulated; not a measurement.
{"formula": "Sr2AuSn", "space_group": "P2_1/m", "property": "Bader charges", "method": {"name": "r²SCAN, with Bader's analysis of the density", "program": "our DFT code", "known_error": "In our tests on over 100 crystals, our DFT code's and VASP's mean charges of an element differed by 0.01 e in the median, and by about 0.3 e at most, in perchlorates, where our DFT code's match a calculation with all the electrons."}, "notes": ["A Bader charge is not an oxidation state: in a salt it's usually smaller, and in an alloy it also counts how the atoms share the space.", "Our own script averages the atoms' charges, and gives any maximum of the density on a bond between two like atoms of a non-metal or metalloid to those atoms.", "Electrons between the atoms, as in an electride, count as an atom's unless the density has a maximum there.", "The values leave out spin–orbit coupling."], "values": {"mean_charges_e": {"Sr": 1.36, "Au": -1.44, "Sn": -1.27}, "mean_basin_volumes_Å3": {"Sr": 22.2, "Au": 40.1, "Sn": 45.2}}, "structure": {"cell": {"a": 6.322, "b": 4.818, "c": 9.033, "beta": 109.52}, "sites": [["Sr", "2e", 0.1991, 0.25, 0.4225], ["Sr", "2e", 0.7222, 0.25, 0.9357], ["Au", "2e", 0.1619, 0.25, 0.7852], ["Sn", "2e", 0.6379, 0.25, 0.2863]], "relaxed_in": "r²SCAN", "starting_structure": "a calculated one from the Alexandria database"}, "ground_state": {"method": "r²SCAN", "program": "our DFT code", "energy_above_hull_meV_per_atom": 54, "magnetic_order": "none"}, "run_times": {"this_property": ["Our DFT code, r²SCAN single point with Bader charges (8 atoms, 350 k-points): 21 s on 16 vCPUs (Intel Xeon)."]}}